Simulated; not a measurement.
{"formula": "Sn2AsSe", "space_group": "I4_1/amd", "property": "plasma frequency and Fermi velocity", "method": {"name": "r²SCAN+rVV10", "program": "The DFT code and BoltzTraP2 26.3.1", "known_error": "In our tests on 28 metals, its plasma frequencies missed the measured ones by 13% in the median and were mostly too high, most of all in the magnets Fe and FeSn, at 1.7 and 2.6 times the measured."}, "notes": ["BoltzTraP2 interpolated the bands from 1590 irreducible k-points. The sums over the Fermi surface are at 300 K, without spin–orbit coupling. The plasma frequency is Drude's, unscreened. All electrons are taken to have one mean free path λ, which isn't calculated. Correlations that make electrons heavier are left out."], "values": {"plasma_frequency_eV": 5.63, "rms_fermi_velocity_1e5_m_per_s": 9.55, "resistivity_times_mean_free_path_1e-16_ohm_m2": 15.4, "lowest_plasma_frequency_eV": 3.48, "highest_plasma_frequency_eV": 6.45, "resistivity_times_mean_free_path_along_best_axis_1e-16_ohm_m2": 11.9, "resistivity_times_mean_free_path_along_worst_axis_1e-16_ohm_m2": 37.9}, "structure": {"origin_choice": 2, "cell": {"a": 5.792, "c": 11.935}, "sites": [["Sn", "8e", 0, 0.25, 0.1142], ["As", "4a", 0, 0.75, 0.125], ["Se", "4b", 0, 0.25, 0.375]], "relaxed_in": "r²SCAN+rVV10", "starting_structure": "a calculated one from the Alexandria database"}, "ground_state": {"method": "r²SCAN+rVV10", "program": "dft", "energy_above_hull_meV_per_atom": 49, "magnetic_order": "none"}, "notes_on_the_results": {"notes": ["The plasma frequency is 6.45 eV in the ab plane and 3.48 along c, with a root mean square of 5.63. On their own k-mesh, these sums have 0.33 states per eV and atom at the Fermi level.", "The resistivity times λ is 11.9 × 10⁻¹⁶ Ω m² in the ab plane and 37.9 along c, with a harmonic mean of 15.4."]}, "run_times": {"this_property": ["r²SCAN+rVV10 single point with band energies (8 atoms, 245 k-points, bands at 46 k-points): 16 s on 4 vCPUs (AMD EPYC).", "r²SCAN+rVV10 single point with band energies, 8 runs (8 atoms, 245 k-points): from 10 s (bands at 105 k-points) to 37 s (bands at 1,590 k-points) on 16 vCPUs (AMD EPYC), summing to 2.5 min.", "BoltzTraP2, band interpolation and Boltzmann transport, 5 runs (8 atoms, 4 bands): from 11 s (46 irreducible k-points) to 20 s (1,590 irreducible k-points) on 4 vCPUs (Intel Xeon), summing to 65 s.", "Together these used 46 vCPU-minutes."]}}